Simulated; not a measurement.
{"what": "The least recoil energy that knocks HfCl off a surface, as in sputtering and in the ion step of plasma atomic layer etching", "surface": "hydroxylated monoclinic HfO₂(-111), with 2.3 terminal OH and 2.3 bridging OH per nm², then modified (added HCl: 4 in the cell, or 3.1 per nm²)", "kick": "It's given to the group HfCl, led by its Hf, along the outward normal. All its atoms get the same velocity, whereas a real collision usually hits one. Of a recoil of the Hf alone, only 83% would be the motion of the group as a whole, so its threshold could be quite different.", "series": "Other records change the material, its ending, the modifier, its coverage, the kicked atoms or the angle.", "method": "Born–Oppenheimer molecular dynamics in plane-wave PAW DFT, with r²SCAN in VASP, a cutoff of 400 eV and no dipole correction. It has Γ alone, Gaussian smearing of 0.08 eV, whose free energy it follows, and the PAW files Cl, H, Hf_pv and O.", "search": "The kicked atoms are given one common velocity, and the rest start still, at 0 K. Velocity Verlet moves them on VASP's forces, with no thermostat and a time step that keeps each move under about 0.1 Å. As bonds stretch, the electrons are solved again from spin-polarised starts, and a lower state is taken. A trial near the threshold then goes back to about where that state became the lower. The energy that it still gains is added to the outward motion of the kicked atoms and their ligands. A trial ends once the leading atom has turned back, or has come clear, with whatever it carries, by 2.5 Å more than the covalent radii's sum and at least 4 Å, or by 0.8 Å less once it's over the whole slab and pulled by under 0.2 eV/Å. One that does neither in 1.6 ps or 700 steps, or that nears the slab's next image, counts as not leaving. One that is clear counts as leaving if it has energy to spare. That is its kinetic energy along the normal, less the binding that remains and the numerical drift of the total energy, of which a hot molecule, or one with atoms that weren't kicked, is charged only its rise's share. The binding comes from the slab and the fragment calculated apart, each neutral and as it stands. Kicks are tried until one that takes it off and one that doesn't lie within 6%. That assumes that a stronger kick never does less, which can fail where the atom runs into others or can take them with it. Where that seemed likely, a weaker kick was tried too.", "limits": "This is one site and one direction, and counts only the first flight. What leaves is taken to be neutral, and the electrons stay in their lowest state that was found. Their total spin is free to change, which a real flight may be too quick for, and would then cost more. There are no vibrations, which would spread the threshold, and no spin–orbit coupling, which would lower it for a heavy open-shell atom. It isn't the ion energy at which sputtering begins, since an ion passes on only part of its energy, and that has to be turned outwards.", "check_against_measurements": "Three thresholds in r²SCAN were checked against electron-beam damage. A threshold's largest part is the energy to free an atom, which was checked by 24 elements' cohesive energies, without zero-point or spin–orbit terms. In r²SCAN those are a mean of 0.36 eV (6%) off, and the differences between elements 0.51 eV (25%), of which 94% have the right sign. The three thresholds meet the marks that were set beforehand, and those differences miss theirs, of 20%. Neither check has a surface of this sort, so it's unchecked.", "slab": "Hf₃₆Cl₄H₁₆O₇₈, over 131 Å². The slab was cut from the bulk crystal, with 3 trilayers, of which the lowest is held. Water was split on it, at places that were sought with the learned potential PET-MAD and ranked in r²SCAN+rVV10. Its back has the same ending, which is held too. Of the surface before its modification: A terminal OH can lean over to bridge two Hf at almost no change of energy, so an adsorbate can move it. On the like face of ZrO₂ every OH is bridging. The modified layer is the lowest, in r²SCAN+rVV10 in our DFT code, of those that learned potentials proposed after 6,654 trial structures. A plasma leaves a layer that is less ordered, and often thicker. Its lattice is r²SCAN+rVV10's, from our DFT code. Its free atoms were relaxed in r²SCAN in VASP, to a largest force of 0.03 eV/Å.", "threshold_in_r²SCAN": {"eV": 23.0, "between_eV": [22.41, 23.64], "found": "as the middle of those two kicks, to within 2.7%", "the_Hf_leaves_just_above_it_as": "HfCl₂O", "note": "After a kick of 22.41 eV, HfCl₂O(OH) turns back, with any bonds to the slab stretched far or broken. It then still has 2.2 eV of sideways motion, and wasn't followed further, so it might bounce off, and a kick under this threshold remove it in the end."}, "the_kicked_atoms": {"about": "In r²SCAN, before the kick. Bonds are judged by distance, up to 1.25 times the covalent radii's sum, but none is counted between a compound's cations, and only one for an H on a non-metal. Bader's charges scatter by about 0.1 e between like atoms.", "kicked_mass_Da": 213.9, "depth_of_the_Hf_under_the_highest_atom_Å": 2.87, "bonds_to_the_rest_Å": {"Hf–O": [2.0, 2.03, 2.04, 2.07, 2.21]}, "bonds_within_the_group_Å": {"Hf–Cl": [2.58]}, "in_the_way": "Going straight, a kicked Hf would pass 2.26 Å from H 126. They're 3.29 Å apart at rest, and their covalent radii sum to 2.06.", "Bader_charges_e": {"the_kicked_Hf": 2.57, "the_whole_group": 1.85, "mean_of_the_atoms_that_hold_it": {"O": -1.3}}, "the_slab's_gap_on_these_k_points_eV": 4.64}, "frozen_removal_energy": {"about": "The energy to take the kicked atoms far away with every atom frozen, theirs and the slab's, as single points on the r²SCAN structure. The slab and the free atoms are each neutral, and each the lowest that a few starting spins led to. The other methods start from r²SCAN's electronic states, and only rVV10 has long-range dispersion. Nothing relaxes, so it's more than a desorption energy.", "eV": {"r²SCAN": 20.73, "r²SCAN+rVV10": 21.22, "PBEsol": 20.64, "RPBE": 18.16, "HSE06": 20.64}, "the_methods": "agree that it costs energy", "spread_eV": 3.06, "spread_%_of_r²SCAN's": 14.7, "moments_in_r²SCAN_μB": {"free HfCl": 1, "the slab that is left": 3.0}}, "trials_in_r²SCAN": [{"kick_eV": 20.11, "outcome": "the Hf turned back", "after_fs": 422, "steps_calculated": 289, "highest_rise_of_the_group's_centre_Å": 4.46, "drift_of_the_total_energy_%_of_the_kick": 5.2}, {"kick_eV": 22.41, "outcome": "the Hf turned back, while still moving fast sideways", "after_fs": 490, "steps_calculated": 388, "highest_rise_of_the_group's_centre_Å": 5.61, "drift_of_the_total_energy_%_of_the_kick": 6.6}, {"kick_eV": 23.64, "outcome": "HfCl₂O leaves", "after_fs": 447, "steps_calculated": 422, "highest_rise_of_the_group's_centre_Å": 6.54, "binding_that_remains_eV": 0.13, "spare_eV": 0.02, "drift_of_the_total_energy_%_of_the_kick": 7.0}, {"kick_eV": 27.79, "outcome": "HfClO(OH) leaves", "after_fs": 300, "steps_calculated": 296, "highest_rise_of_the_group's_centre_Å": 7.02, "kinetic_energy_along_the_normal_eV": 3.57, "binding_that_remains_eV": -0.02, "spare_eV": 3.29, "drift_of_the_total_energy_%_of_the_kick": 4.1}, {"kick_eV": 29.32, "outcome": "HfClO(OH) leaves", "after_fs": 317, "steps_calculated": 316, "highest_rise_of_the_group's_centre_Å": 7.67, "kinetic_energy_along_the_normal_eV": 3.88, "binding_that_remains_eV": 0.07, "spare_eV": 3.51, "drift_of_the_total_energy_%_of_the_kick": 3.9}], "the_slowest_flight_that_left": {"about": "In r²SCAN, after the kick of 23.64 eV. The rise, the kinetic energy and the pull are along the normal, for the centre of mass of the kicked atoms with any ligands that hung on them, less any that have broken away. Their moment is that within the PAW spheres, which hold only part of it.", "columns": ["fs", "rise_Å", "kinetic_energy_eV", "the_cell's_potential_energy_eV", "pull_back_eV_per_Å", "moment_μB"], "rows": [[11.8, 0.54, 21.79, 1.72, 5.42, 0.0], [23.8, 1.05, 18.63, 3.91, 6.65, 0.0], [35.8, 1.52, 15.4, 5.93, 7.08, 0.0], [50.8, 2.04, 11.59, 8.95, 7.5, 0.0], [67.3, 2.53, 7.92, 10.45, 7.24, 0.0], [88.3, 3.03, 5.52, 12.97, 1.32, 0.0], [110.2, 3.5, 4.51, 13.3, 4.15, 0.0], [138.61, 4.01, 2.7, 13.92, 3.47, 0.0], [175.93, 4.5, 1.65, 14.53, 1.21, 0.0], [221.66, 5.01, 1.13, 15.16, 3.94, 0.0], [291.39, 5.51, 0.58, 16.5, -1.74, 0.0], [354.13, 6.0, 0.58, 15.63, 1.16, 0.0], [438.84, 6.5, 0.29, 14.46, 2.88, 0.0]], "hardest_pull_eV_per_Å": 7.64, "at_a_rise_of_Å": 2.27, "as_HfCl₂O_comes_clear": {"angle_from_the_normal_deg": 68, "kinetic_energy_of_its_sideways_motion_eV": 2.56, "kinetic_energy_of_its_rotation_and_vibration_eV": 1.06, "kinetic_energy_of_the_slab_eV": 6.16, "largest_move_of_an_atom_of_the_slab_Å": 4.83}}, "tests_of_the_method": {"The frozen removal energy in r²SCAN on a shifted 2×2 mesh": {"eV": 20.75, "difference_eV": 0.02, "difference_%": 0.1}}, "structure": {"about": "In Å, with atoms counted from 0.", "cell": [[11.87, 0.0, 0.0], [-4.945, 11.033, 0.0], [0.0, 0.0, 25.8]], "symbols": ["H", "H", "H", "O", "O", "O", "H", "H", "H", "O", "O", "O", "O", "O", "O", "O", "O", "O", "Hf", "Hf", "Hf", "O", "O", "O", "Hf", "Hf", "Hf", "Hf", "Hf", "Hf", "O", "O", "O", "Hf", "Hf", "Hf", "O", "O", "O", "O", "O", "O", "O", "O", "O", "O", "O", "O", "O", "O", "O", "O", "O", "O", "Hf", "Hf", "Hf", "Hf", "Hf", "Hf", "O", "O", "O", "Hf", "Hf", "Hf", "O", "O", "O", "Hf", "Hf", "Hf", "O", "O", "O", "O", "O", "O", "O", "O", "O", "O", "O", "O", "O", "O", "O", "O", "O", "O", "Hf", "Hf", "Hf", "O", "O", "O", "Hf", "Hf", "Hf", "Hf", "Hf", "Hf", "O", "O", "O", "Hf", "Hf", "Hf", "O", "O", "O", "O", "O", "O", "O", "O", "O", "H", "O", "O", "O", "H", "Cl", "Cl", "H", "H", "H", "H", "Cl", "H", "Cl", "H", "H", "H"], "positions": [[0.148, 4.439, 2.0], [6.411, 8.122, 2.001], [5.751, 0.775, 2.004], [0.933, 4.409, 2.553], [7.196, 8.091, 2.554], [6.536, 0.742, 2.556], [1.708, 5.995, 2.787], [-3.897, 9.674, 2.787], [7.313, 2.317, 2.789], [2.221, 6.74, 3.193], [-3.384, 10.418, 3.194], [7.827, 3.063, 3.194], [-0.62, 7.793, 3.717], [10.59, 0.437, 3.717], [4.985, 4.115, 3.717], [4.84, 7.878, 3.891], [4.18, 0.523, 3.891], [-1.425, 4.201, 3.891], [9.5, 2.307, 4.263], [-1.71, 9.662, 4.263], [3.895, 5.984, 4.263], [2.403, 9.348, 4.307], [8.008, 5.67, 4.308], [1.743, 1.992, 4.309], [-1.849, 6.241, 4.467], [4.416, 9.918, 4.467], [3.756, 2.563, 4.468], [0.655, 3.841, 4.484], [6.92, 7.519, 4.484], [6.26, 0.164, 4.485], [-2.957, 8.05, 4.527], [8.253, 0.694, 4.528], [2.648, 4.372, 4.528], [1.168, 7.764, 4.787], [0.508, 0.409, 4.787], [6.774, 4.087, 4.787], [0.213, 5.793, 5.187], [6.478, 9.47, 5.187], [5.817, 2.116, 5.188], [-0.556, 2.245, 5.378], [5.71, 5.923, 5.378], [0.104, 9.6, 5.378], [2.897, 6.879, 5.728], [-2.708, 10.556, 5.728], [8.502, 3.201, 5.728], [-1.882, 6.482, 6.426], [4.375, 10.142, 6.433], [3.706, 2.782, 6.431], [6.632, 0.172, 6.822], [7.285, 7.516, 6.804], [1.011, 3.831, 6.802], [0.88, 7.679, 6.96], [6.464, 3.971, 6.946], [0.198, 0.297, 6.934], [-0.123, 5.677, 7.308], [5.471, 1.989, 7.294], [6.161, 9.323, 7.282], [5.986, 5.975, 7.574], [-0.281, 2.289, 7.532], [0.398, 9.672, 7.591], [4.209, 0.416, 7.535], [4.878, 7.759, 7.537], [-1.392, 4.091, 7.523], [-2.684, 10.861, 7.738], [2.924, 7.186, 7.745], [8.528, 3.514, 7.714], [9.617, 1.675, 7.69], [-1.563, 9.046, 7.74], [4.02, 5.351, 7.706], [-2.805, 7.454, 7.989], [8.416, 0.087, 8.008], [2.77, 3.78, 7.982], [8.032, 5.483, 8.294], [2.449, 9.185, 8.362], [1.728, 1.798, 8.325], [1.632, 5.63, 8.496], [7.216, 1.948, 8.54], [-3.962, 9.312, 8.513], [-1.095, 6.577, 8.884], [5.201, 10.227, 8.855], [4.509, 2.906, 8.884], [5.995, 6.292, 9.596], [0.454, 10.099, 9.607], [-0.345, 2.605, 9.567], [-2.397, 10.923, 9.888], [8.85, 3.525, 9.817], [3.227, 7.193, 9.874], [-3.192, 7.354, 10.074], [3.282, 11.156, 10.189], [2.343, 3.667, 10.063], [2.104, 9.031, 10.461], [7.739, 5.384, 10.414], [1.422, 1.694, 10.431], [0.047, 5.091, 10.937], [6.326, 8.689, 10.939], [5.664, 1.437, 11.089], [-3.572, 9.317, 10.651], [7.487, 2.035, 10.597], [1.989, 5.646, 10.649], [-1.134, 6.944, 10.95], [5.213, 10.345, 10.878], [4.435, 3.238, 10.896], [0.879, 7.47, 10.715], [6.48, 3.807, 10.816], [0.209, 0.085, 10.803], [-1.284, 3.616, 11.036], [-0.642, 10.878, 11.205], [4.961, 7.089, 11.208], [-1.604, 8.963, 11.248], [3.979, 5.214, 11.26], [9.107, 2.279, 11.964], [-2.388, 5.334, 11.47], [3.89, 8.916, 11.469], [3.19, 1.687, 11.437], [6.771, 6.264, 12.014], [1.112, 9.921, 12.051], [0.208, 2.537, 12.08], [1.014, 9.568, 12.946], [8.196, 9.4, 12.854], [4.67, 3.313, 13.168], [1.9, 5.76, 12.816], [1.055, 6.136, 13.197], [4.504, 6.914, 13.746], [-0.705, 7.0, 13.468], [9.006, 9.71, 13.327], [-0.022, 1.864, 12.744], [7.404, 9.799, 13.267], [9.326, 1.685, 12.71], [5.422, 10.994, 13.367], [6.954, 6.247, 12.959], [-1.142, 10.939, 13.712], [2.686, 6.12, 13.301], [4.528, 4.162, 13.62], [4.305, 2.576, 13.687]], "held_atoms": [0, 1, 2, 3, 4, 5, 6, 7, 8, 9, 10, 11, 12, 13, 14, 15, 16, 17, 18, 19, 20, 21, 22, 23, 24, 25, 26, 27, 28, 29, 30, 31, 32, 33, 34, 35, 36, 37, 38, 39, 40, 41, 42, 43, 44], "kicked_atoms": [100, 128], "direction_of_the_kick": [0, 0, 1], "moves_of_over_0.2_Å_by_the_end_of_the_trial_at_23.64_eV": {"Hf 71": [0.09, 0.08, 0.17], "O 75": [0.13, 0.17, 0.07], "O 82": [-0.23, -0.07, -0.03], "O 86": [0.06, 0.48, 0.54], "O 88": [-0.37, -0.09, -0.06], "O 89": [0.05, 0.21, -0.04], "Hf 90": [-0.18, 0.32, -0.02], "O 93": [0.1, 0.12, 0.13], "O 94": [-1.87, -1.25, 2.28], "Hf 96": [-0.31, 0.26, 0.0], "Hf 98": [0.05, 0.26, 0.14], "Hf 100": [-0.34, -4.63, 6.69], "O 102": [-0.18, 0.09, 0.07], "O 104": [0.29, 0.11, 0.65], "Hf 107": [0.2, 0.0, 0.05], "O 108": [-0.29, 0.16, 0.09], "O 109": [0.1, 0.12, 0.15], "O 110": [-0.02, 0.05, 0.2], "O 112": [1.55, -1.92, 5.21], "O 114": [0.24, 0.6, -0.12], "H 117": [-0.13, 0.31, 0.15], "O 118": [-2.37, -0.46, -2.12], "O 119": [-0.26, -0.19, 0.14], "O 120": [0.28, 0.33, 0.13], "H 121": [0.32, 0.24, 0.23], "Cl 122": [-2.04, -0.53, 2.98], "Cl 123": [-0.22, 0.38, 0.1], "H 124": [-3.41, -0.2, -3.41], "H 126": [-2.9, -1.46, 0.63], "H 127": [0.31, -0.15, -0.44], "Cl 128": [1.0, -6.31, 5.76], "H 129": [0.07, 0.38, -0.12], "Cl 130": [0.3, 0.11, -0.06], "H 131": [0.31, 0.45, 0.03], "H 132": [-1.08, -0.88, -0.23], "H 133": [0.16, -0.42, -0.17]}}, "run_times": ["r²SCAN relaxation in VASP (134 atoms): 1,003 s on 32 vCPUs (AMD EPYC).", "single point in VASP (r²SCAN), 7 runs (129 to 134 atoms): 195 to 2,491 s each on 32 vCPUs (AMD EPYC, Intel Xeon).", "single points of a free atom or molecule in VASP, in several spin states (r²SCAN), 4 runs (2 to 5 atoms): 96 to 279 s each on 16 vCPUs (AMD EPYC, Intel Xeon).", "a leg of a r²SCAN trajectory in VASP, 28 runs (134 atoms): 342 to 4,886 s each on 32 vCPUs (AMD EPYC, Intel Xeon).", "single points in VASP (r²SCAN, r²SCAN+rVV10, PBEsol, RPBE), 2 runs (132 to 134 atoms): 284 to 883 s each on 32 vCPUs (AMD EPYC, Intel Xeon).", "single points of a free atom or molecule in VASP, in several spin states (r²SCAN, r²SCAN+rVV10, PBEsol, RPBE) (2 atoms): 172 s on 16 vCPUs (Intel Xeon).", "r²SCAN single point in VASP, with Bader's charges by critic2 (134 atoms): 239 s on 32 vCPUs (AMD EPYC).", "single points in VASP (r²SCAN, HSE06), 2 runs (132 to 134 atoms): 997 to 2,649 s each on 32 vCPUs (AMD EPYC, Intel Xeon).", "single points of a free atom or molecule in VASP, in several spin states (r²SCAN, HSE06) (2 atoms): 215 s on 16 vCPUs (AMD EPYC)."]}